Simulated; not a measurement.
{"material": "amorphous SiO₂/largely crystalline HfO₂ with an oxide layer of 75% Tc and 25% Be", "family": "dipole layers between amorphous silica and largely crystalline hafnia", "design": {"dopant": "Be", "codopant": "Tc", "share": 75}, "added_cations_1e14_per_cm2": {"Be": 1.81, "Tc": 5.44}, "method": "Learned potentials made this structure. NEP89 quenched the two films, and PET-MAD relaxed them, and then, with every mass set to 25 u, melted the middle of the stack at 5000 K, held it at 3200 K for 4.5 ps, cooled it to 1400 K in 9 ps and then to 100 K, and relaxed it. r²SCAN at 500 eV (PAW, Γ point, dipole correction) then relaxed it for up to 12 steps, towards 0.12 eV/Å. Atoms tagged 0 stayed where the potentials put them, and those tagged 2 moved as one body. The undoped stacks' and crystalline oxides' values were calculated beforehand in the DFT code, with the same PAW files. A threshold shift is the vacuum step of a blank, which is the same stack with a layer of HfO₂, less this stack's. In trials with Tc alone, no chain of bonds joined the silica to the hafnia in 8 of 11 cells. The shift of such a cell is that of two separate faces with the oxide between them, and not of a bonded gate stack.", "check_against_measurements": "This method missed its check: for six elements, differences between mean shifts were 0.32 V off, where 0.25 was allowed and predicting no change gives 0.44. That supports a large change's direction, and not its size. The other quantities are unchecked. No measured shift was compared for Be. No measured shift was compared for Tc.", "limits": "There is no silicon channel, gate metal or fixed charge, and the layer was put at the interface by hand. The potentials have no explicit long-range electrostatics. PET-MAD's energies favour large dipoles more than r²SCAN's do, so it probably exaggerates differences between layers. The slab's free faces can set its gap. The melt's height is fixed by an assumed volume for each oxide, which the added thickness mostly repeats.", "note": "This is one small glass. Its step scatters from glass to glass by 0.6 to 1.2 V, depending on the layer, so only the mean of many is a prediction. A state's shares are as the DFT code divides it among the atoms, and another division would give other shares.", "zero_of_the_shifts": "The blank only adds HfO₂ to HfO₂, which should shift nothing, yet its vacuum step lies 0.26 ± 0.05 V from that of the stack with no layer, for an unknown cause. So the zero of these shifts is unsure by about that much, and those from the blank were mostly more negative than the measured ones.", "left_out_of_the_mean_because": "the gap was under 0.2 eV", "r2SCAN": {"vacuum_step_hafnia_less_silica_eV": -2.627, "slab_gap_eV": 0.059, "highest_filled_state_shares": {"O": 0.93, "Si": 0.02, "Hf": 0.02, "Tc": 0.02, "Be": 0.01}, "lowest_empty_state_shares": {"O": 0.49, "Si": 0.0, "Hf": 0.03, "Tc": 0.47, "Be": 0.0}, "threshold_shift_V": 1.134, "largest_force_left_eV_per_angstrom": 0.118, "dopants": {"Be": {"effective_coordination_number": 2.73, "oxygen_bond_angstrom": 1.518, "share_of_its_oxygens_on_Si": 0.33, "share_of_its_oxygens_on_Hf": 0.17}, "Tc": {"effective_coordination_number": 4.07, "oxygen_bond_angstrom": 1.737, "share_of_its_oxygens_on_Si": 0.0, "share_of_its_oxygens_on_Hf": 0.5}}, "Si_O_Si_bridges": 47, "oxygens_on_one_Si": 2, "O_O_bonds": 0}, "structure_from_the_learned_potentials": {"cell_angstrom": [10.5, 10.5, 31.0], "elements": "O Si Si O O Si Si O O Si O O Si O O O O O Si O O O O O O O O O Si O O Si O O O Si Si O O O Si O O O Si O O Si O O Si Si Si O Si O O O O Si O O Si Si Si O Si Si O O O O Hf Hf O Hf Hf O O O Hf Hf O O O O O O O O O O Hf O O O Hf Hf Hf O O O O O O Hf O Hf O O O O O O O O O Hf Hf Hf O O O Hf O O O Hf O O Hf Hf Hf O O Hf O O Hf O O Hf O Hf O O Tc Be Tc O Tc O O O O Tc Tc O O O O O O O O O O O O O O Tc Be O O", "tags": "1000101111101001001100001010101011101111000010000101110001101010001001101211121122121222121222211212211122211212112222212111111212112122221111221111111111111111111111111111111", "positions_angstrom": [[10.273, 0.047, 9.896], [2.773, 7.508, 5.982], [5.548, 6.995, 6.786], [3.584, 1.217, 7.727], [2.545, 1.994, 9.867], [3.217, 6.475, 8.492], [10.39, 4.978, 10.483], [2.11, 1.342, 14.406], [4.102, 10.276, 9.935], [4.486, 9.947, 11.5], [8.243, 2.542, 9.089], [2.497, 7.604, 7.581], [2.265, 1.294, 12.842], [8.548, 8.969, 5.824], [0.393, 4.509, 6.56], [10.448, 8.925, 12.034], [6.854, 7.806, 7.298], [10.115, 5.268, 8.923], [3.853, 1.225, 9.289], [4.516, 8.352, 11.661], [9.142, 8.653, 8.394], [6.147, 5.694, 6.024], [2.276, 0.732, 5.594], [8.913, 0.657, 7.361], [1.306, 4.234, 10.656], [10.33, 0.14, 5.217], [0.81, 0.95, 12.145], [8.212, 4.478, 7.268], [10.209, 10.443, 11.542], [4.796, 1.503, 5.444], [9.165, 4.079, 11.044], [2.027, 4.667, 6.514], [3.166, 6.694, 10.066], [8.686, 0.204, 12.027], [5.189, 2.09, 9.65], [0.05, 9.358, 8.814], [5.311, 3.704, 9.465], [3.375, 0.18, 12.405], [5.976, 10.471, 11.883], [2.074, 7.531, 12.126], [6.69, 4.342, 6.725], [7.545, 0.778, 5.1], [4.416, 7.71, 5.83], [2.776, 3.269, 6.104], [7.315, 0.62, 11.286], [5.593, 3.934, 7.867], [2.401, 5.958, 5.546], [9.656, 5.201, 7.376], [9.346, 6.672, 6.765], [7.304, 2.231, 11.522], [8.824, 0.057, 5.829], [2.635, 3.342, 10.774], [0.728, 7.752, 11.266], [0.879, 8.254, 9.706], [1.202, 10.078, 5.922], [2.55, 5.073, 8.002], [4.798, 6.534, 8.146], [10.388, 6.37, 11.279], [3.937, 4.18, 10.193], [6.364, 1.635, 5.858], [6.615, 4.322, 10.209], [6.475, 1.238, 7.44], [7.872, 3.319, 10.481], [3.366, 1.736, 6.211], [7.773, 1.135, 8.423], [0.888, 9.844, 7.512], [3.539, 7.058, 11.616], [8.456, 7.984, 7.09], [6.737, 3.186, 5.612], [2.774, 2.768, 12.283], [7.408, 0.205, 9.696], [1.851, 8.677, 5.328], [4.572, 3.296, 21.706], [4.556, 2.176, 25.474], [1.181, 7.044, 20.267], [7.915, 3.336, 21.717], [1.072, 8.475, 21.739], [2.805, 1.028, 25.898], [7.471, 7.348, 21.181], [4.544, 7.027, 20.487], [2.803, 10.093, 24.37], [6.309, 10.092, 24.369], [1.79, 5.262, 15.256], [4.556, 3.429, 23.892], [6.45, 2.409, 14.626], [6.308, 8.719, 25.839], [9.806, 8.718, 25.85], [8.067, 8.681, 23.887], [2.816, 9.845, 22.202], [2.804, 6.28, 25.899], [6.314, 4.513, 22.219], [4.556, 0.704, 24.083], [9.804, 4.838, 24.375], [8.056, 5.957, 24.079], [6.307, 1.027, 25.897], [6.433, 5.132, 14.012], [8.327, 3.324, 18.376], [4.556, 7.426, 25.471], [2.919, 5.903, 20.659], [1.048, 8.68, 23.887], [8.058, 3.431, 23.89], [4.063, 4.368, 20.151], [6.361, 1.963, 22.093], [9.748, 9.803, 22.247], [1.055, 0.708, 24.081], [2.803, 4.84, 24.377], [4.555, 5.954, 24.084], [1.113, 3.172, 21.761], [9.77, 4.608, 22.24], [6.308, 3.468, 25.845], [0.985, 2.063, 16.754], [8.058, 0.707, 24.078], [4.634, 0.334, 15.992], [2.811, 2.056, 22.074], [1.055, 3.429, 23.895], [2.802, 8.72, 25.838], [6.306, 6.279, 25.897], [8.058, 2.174, 25.472], [6.306, 4.841, 24.374], [9.912, 0.662, 20.216], [4.557, 8.679, 23.887], [10.351, 0.212, 15.397], [2.738, 7.343, 22.199], [6.242, 0.657, 20.547], [4.576, 9.834, 20.344], [1.05, 9.994, 20.341], [3.153, 0.418, 18.344], [8.057, 7.426, 25.47], [9.631, 10.11, 18.122], [9.802, 3.466, 25.848], [2.916, 0.665, 20.536], [9.936, 5.853, 20.556], [1.052, 7.428, 25.471], [2.748, 4.628, 22.288], [9.803, 6.275, 25.899], [9.806, 10.088, 24.372], [9.806, 1.023, 25.9], [1.054, 5.955, 24.083], [4.434, 8.454, 21.773], [8.348, 4.562, 20.033], [9.85, 2.114, 18.841], [1.077, 3.246, 18.233], [2.806, 3.469, 25.85], [1.055, 2.174, 25.477], [9.5, 6.809, 18.699], [4.178, 5.909, 12.506], [7.174, 3.866, 15.003], [1.14, 1.275, 15.511], [4.624, 10.321, 17.587], [8.773, 3.739, 14.55], [9.079, 0.149, 16.582], [7.588, 2.136, 19.935], [6.374, 9.662, 22.213], [4.245, 4.264, 14.722], [0.885, 7.994, 17.077], [8.123, 8.714, 21.862], [0.143, 6.517, 17.376], [8.272, 1.678, 16.77], [4.63, 8.648, 17.585], [9.768, 7.423, 21.852], [8.138, 10.001, 20.428], [6.097, 0.43, 18.364], [4.599, 1.822, 20.27], [3.084, 3.582, 17.266], [3.984, 6.189, 16.66], [0.994, 4.531, 20.247], [9.894, 4.332, 17.787], [7.959, 9.544, 16.028], [7.101, 4.109, 16.767], [9.793, 6.219, 15.964], [9.835, 2.053, 21.674], [3.216, 4.83, 16.042], [4.877, 5.173, 13.576], [1.551, 5.495, 17.826], [1.504, 2.05, 19.936]]}, "structure_after_r2SCAN": {"cell_angstrom": [10.5, 10.5, 31.0], "elements": "O Si Si O O Si Si O O Si O O Si O O O O O Si O O O O O O O O O Si O O Si O O O Si Si O O O Si O O O Si O O Si O O Si Si Si O Si O O O O Si O O Si Si Si O Si Si O O O O Hf Hf O Hf Hf O O O Hf Hf O O O O O O O O O O Hf O O O Hf Hf Hf O O O O O O Hf O Hf O O O O O O O O O Hf Hf Hf O O O Hf O O O Hf O O Hf Hf Hf O O Hf O O Hf O O Hf O Hf O O Tc Be Tc O Tc O O O O Tc Tc O O O O O O O O O O O O O O Tc Be O O", "tags": "1000101111101001001100001010101011101111000010000101110001101010001001101211121122121222121222211212211122211212112222212111111212112122221111221111111111111111111111111111111", "positions_angstrom": [[10.253, 0.059, 9.881], [2.773, 7.508, 5.982], [5.548, 6.995, 6.786], [3.584, 1.217, 7.727], [2.513, 2.078, 9.832], [3.217, 6.475, 8.492], [10.366, 5.007, 10.486], [1.951, 1.461, 14.378], [4.009, 10.337, 9.987], [4.429, 10.007, 11.535], [8.246, 2.54, 9.092], [2.497, 7.604, 7.581], [2.209, 1.357, 12.818], [8.548, 8.969, 5.824], [0.393, 4.509, 6.56], [10.409, 8.961, 12.036], [6.854, 7.806, 7.298], [10.115, 5.268, 8.923], [3.816, 1.272, 9.29], [4.446, 8.413, 11.694], [9.142, 8.653, 8.394], [6.147, 5.694, 6.024], [2.276, 0.732, 5.594], [8.913, 0.657, 7.361], [1.306, 4.315, 10.688], [10.33, 0.14, 5.217], [0.774, 0.993, 12.103], [8.212, 4.478, 7.268], [10.171, 10.47, 11.519], [4.796, 1.503, 5.444], [9.163, 4.077, 11.049], [2.027, 4.667, 6.514], [3.138, 6.737, 10.056], [8.654, 0.228, 12.02], [5.161, 2.115, 9.666], [0.05, 9.358, 8.814], [5.307, 3.726, 9.458], [3.336, 0.231, 12.482], [5.932, 10.518, 11.889], [2.014, 7.552, 12.129], [6.69, 4.342, 6.725], [7.545, 0.778, 5.1], [4.416, 7.71, 5.83], [2.776, 3.269, 6.104], [7.279, 0.644, 11.278], [5.593, 3.934, 7.867], [2.401, 5.958, 5.546], [9.656, 5.201, 7.376], [9.346, 6.672, 6.765], [7.287, 2.254, 11.517], [8.824, 0.057, 5.829], [2.624, 3.409, 10.754], [0.671, 7.773, 11.27], [0.87, 8.268, 9.721], [1.202, 10.078, 5.922], [2.55, 5.073, 8.002], [4.798, 6.534, 8.146], [10.315, 6.404, 11.278], [3.943, 4.227, 10.195], [6.364, 1.635, 5.858], [6.618, 4.334, 10.197], [6.475, 1.238, 7.44], [7.87, 3.331, 10.467], [3.366, 1.736, 6.211], [7.773, 1.135, 8.423], [0.888, 9.844, 7.512], [3.478, 7.119, 11.595], [8.456, 7.984, 7.09], [6.737, 3.186, 5.612], [2.763, 2.809, 12.261], [7.383, 0.216, 9.699], [1.851, 8.677, 5.328], [4.269, 3.772, 21.452], [4.242, 2.646, 25.215], [0.798, 7.503, 20.077], [7.613, 3.765, 21.468], [0.777, 8.975, 21.486], [2.491, 1.497, 25.639], [7.061, 7.814, 21.001], [4.238, 7.486, 20.252], [2.489, 10.563, 24.111], [5.994, 10.562, 24.11], [1.635, 5.227, 14.849], [4.242, 3.899, 23.633], [6.348, 2.37, 14.394], [5.994, 9.189, 25.58], [9.492, 9.188, 25.591], [7.753, 9.151, 23.628], [2.492, 10.317, 21.944], [2.489, 6.75, 25.64], [6.008, 4.965, 21.964], [4.242, 1.174, 23.824], [9.489, 5.308, 24.116], [7.741, 6.427, 23.82], [5.993, 1.497, 25.638], [6.445, 5.027, 13.555], [7.979, 3.792, 18.081], [4.241, 7.896, 25.212], [2.598, 6.382, 20.392], [0.733, 9.15, 23.628], [7.744, 3.901, 23.631], [3.738, 4.842, 19.91], [6.049, 2.42, 21.815], [9.426, 10.278, 21.992], [0.741, 1.178, 23.822], [2.488, 5.31, 24.118], [4.24, 6.424, 23.825], [0.804, 3.666, 21.5], [9.474, 5.121, 21.965], [5.993, 3.938, 25.586], [0.665, 2.697, 16.383], [7.744, 1.177, 23.82], [4.357, 0.626, 15.763], [2.496, 2.54, 21.776], [0.74, 3.899, 23.636], [2.487, 9.19, 25.58], [5.991, 6.749, 25.638], [7.744, 2.644, 25.213], [5.991, 5.31, 24.115], [9.694, 1.269, 19.86], [4.242, 9.149, 23.628], [10.042, 0.62, 15.285], [2.424, 7.83, 21.93], [5.909, 1.133, 20.258], [4.265, 10.303, 20.122], [0.753, 10.464, 20.1], [2.843, 0.867, 18.102], [7.743, 7.896, 25.211], [9.324, 10.566, 18.029], [9.487, 3.936, 25.589], [2.592, 1.136, 20.26], [9.574, 6.266, 20.219], [0.738, 7.897, 25.212], [2.416, 5.115, 22.022], [9.488, 6.745, 25.64], [9.492, 10.558, 24.113], [9.491, 1.493, 25.641], [0.739, 6.425, 23.824], [4.114, 8.914, 21.529], [7.987, 4.965, 19.79], [9.567, 2.65, 18.472], [0.73, 3.819, 17.891], [2.491, 3.939, 25.591], [0.74, 2.643, 25.218], [9.115, 7.288, 18.445], [4.093, 5.941, 12.456], [7.07, 3.842, 14.699], [0.834, 1.683, 15.31], [4.297, 10.677, 17.365], [8.708, 3.695, 14.42], [8.755, 0.471, 16.437], [7.409, 2.456, 19.69], [6.117, 10.117, 21.96], [4.28, 4.364, 14.652], [0.436, 8.595, 16.87], [7.84, 9.201, 21.566], [-0.236, 7.071, 17.076], [7.911, 1.968, 16.606], [4.256, 9.008, 17.423], [9.348, 7.962, 21.507], [7.823, 10.276, 20.136], [5.778, 0.802, 18.138], [4.312, 2.301, 19.995], [2.814, 4.076, 17.158], [3.623, 6.588, 16.143], [0.665, 4.986, 19.938], [9.499, 4.877, 17.528], [7.704, 9.785, 15.918], [6.822, 4.338, 16.415], [9.502, 6.747, 15.627], [9.527, 2.553, 21.42], [3.055, 5.067, 15.725], [4.868, 5.149, 13.39], [1.171, 6.049, 17.476], [1.094, 2.467, 19.68]]}, "run_times": ["melt and quench of 2 cells with the learned potential PET-MAD, 64 runs (175 atoms): 2,237 to 7,540 s each on 4 vCPUs (AMD EPYC, Intel Xeon).", "r²SCAN relaxation, 126 runs (175 atoms): 213 to 1,659 s each on 16 vCPUs (AMD EPYC, Intel Xeon).", "HSE06 single point, 3 runs (175 atoms): 982 to 1,616 s each on 16 vCPUs (AMD EPYC, Intel Xeon)."]}